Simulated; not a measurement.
{"material": "amorphous Sn₇₂Ge₂₈ oxide", "family": "amorphous oxide semiconductors", "design": {"base": "Sn", "second": "Ge", "second_percent": 28, "third": null, "third_percent": 0, "fourth": null, "fourth_percent": 0}, "nominal_atomic_percent": {"Ge": 9.33, "O": 66.67, "Sn": 24.0}, "method": "One cell of this glass, which learned potentials quenched from the melt and DFT then relaxed. One cell's values scatter about the glass's. Springs kept the hot anions from pairing. So fast a quench leaves more disorder than a real glass has, and the composition may really crystallise or unmix. VASP then calculated the cells in r²SCAN+rVV10 at one k-point, without spin. A cell counts as relaxed if no force is over 0.15 eV/Å. A learned potential proposes how the ions follow a strain or a field, and directions in which it slides are pinned. That can leave one cell's modulus a fifth too high. The moduli are Voigt's averages, an upper bound. Neighbours are counted within 1.32 times the cation's usual distance to its three nearest anions, and their means are over the cations. The mean bond length averages each kind of bond's median. The formation energy is from the elements' crystals and molecules, whose runs had their own cutoff and k-meshes, with no correction. The electrons' responses are plain r²SCAN's. The spectrum is of independent electrons on a finer mesh, with the empty bands raised by HSE06's shift. Tauc's line is fitted where α is 30,000 to 200,000 per cm, and no gap is given where it ends well below the cells' lowest transitions. The index is at 633 nm, from ε∞ in a finite field, with that spectrum's dispersion.", "check_against_measurements": {"summary": "Against measurements on dense films and bulk glasses of oxides and oxynitrides, this method's mean error, and its root-mean-square error in a change, were: density 1% low and 5% (45 cases); Young's modulus 18% low and 21% (29 cases); index 1% high and 3% (34 cases); dielectric constant κ 3% low and 37% (76 cases); Tauc gap 13% low and 23% (31 cases, and 1 with no value). Over amorphous materials of all sorts, they were 1% high and 2% for 50 bond lengths, and 1% high and 13% for 53 coordination numbers. No formation energy or thermal conductivity was compared.", "properties": {"density": {"bar": "met", "least_change_taken_as_resolved": "12%"}, "Young's modulus": {"bar": "missed, with an error in a change of 21% (23% among films), against a bar of 11% and 64% for predicting no change", "least_change_taken_as_resolved": "26%"}, "refractive index": {"bar": "missed, with an error in a change of 4.1% among films, against a bar of 3.5% and 19% for predicting no change", "least_change_taken_as_resolved": "7%"}, "dielectric constant κ": {"bar": "missed, with an error in a change of 37% (45% among films), against a bar of 15% and 90% for predicting no change", "least_change_taken_as_resolved": "57%"}, "mean bond length": {"bar": "missed, with an error in a change of 2.7% among films, against a bar of 2% and 22% for predicting no change", "least_change_taken_as_resolved": "4%"}, "mean coordination number": {"bar": "missed, with an error in a change of 13% (15% among films), against a bar of 10% and 69% for predicting no change", "least_change_taken_as_resolved": "17%"}}}, "atoms_in_the_cell": {"Ge": 10, "O": 68, "Sn": 24}, "density_g_per_cm3": 5.886, "youngs_modulus_gpa": 99.866, "mean_coordination": 5.353, "mean_bond_length_angstrom": 1.994, "formation_energy_ev_per_atom": -1.701, "bulk_modulus_gpa": 71.591, "shear_modulus_gpa": 39.395, "failures": [], "structure_from_the_learned_potential": {"cubic_cell_side_angstrom": 10.994, "positions_angstrom": {"Ge": [[2.921, 10.141, 8.102], [7.791, 7.081, 10.106], [1.029, 3.673, 1.094], [10.602, 1.495, 5.796], [6.85, 5.153, 4.357], [4.008, 4.83, 1.628], [5.467, 2.587, 10.086], [5.089, 8.758, 5.356], [7.112, 10.781, 9.371], [5.52, 8.032, 8.232]], "O": [[7.808, 3.583, 4.557], [9.908, 8.584, 7.437], [6.786, 6.75, 0.475], [2.422, 5.237, 4.823], [8.517, 5.418, 10.267], [6.767, 1.121, 1.92], [0.318, 1.085, 7.469], [6.036, 1.274, 6.843], [3.917, 7.37, 5.319], [9.67, 0.533, 1.76], [1.302, 10.573, 4.923], [4.543, 0.208, 2.751], [8.976, 8.378, 10.167], [9.905, 10.81, 5.587], [3.011, 0.736, 7.341], [2.967, 8.766, 2.795], [5.889, 8.666, 3.829], [4.093, 9.014, 7.541], [2.107, 7.906, 10.966], [2.698, 4.924, 7.902], [1.048, 2.019, 0.738], [5.184, 4.788, 4.667], [10.867, 4.739, 0.271], [10.01, 5.535, 4.279], [1.092, 6.482, 2.605], [6.328, 9.269, 9.275], [9.583, 5.748, 7.467], [0.625, 3.651, 2.854], [5.103, 3.629, 8.762], [8.4, 0.168, 8.249], [0.81, 2.885, 5.753], [5.349, 9.35, 0.862], [0.269, 6.722, 9.627], [5.053, 6.188, 7.519], [10.991, 10.003, 10.545], [2.299, 4.885, 0.742], [5.524, 2.108, 4.447], [8.114, 9.427, 2.339], [3.038, 10.385, 9.862], [7.221, 6.159, 5.681], [8.729, 3.472, 1.759], [2.551, 2.449, 9.434], [5.84, 0.976, 9.535], [9.388, 8.193, 5.047], [0.995, 7.708, 4.839], [5.688, 4.055, 2.165], [7.505, 0.173, 4.331], [4.583, 7.357, 9.659], [9.066, 2.22, 6.585], [6.936, 3.103, 10.945], [9.412, 2.421, 10.234], [3.388, 3.15, 6.164], [9.941, 1.866, 4.126], [3.343, 3.383, 2.568], [6.322, 8.522, 6.608], [2.873, 1.493, 4.272], [0.017, 3.436, 8.44], [4.118, 10.269, 5.189], [8.031, 10.836, 10.892], [2.418, 10.754, 1.367], [10.623, 9.378, 2.903], [4.336, 2.061, 0.441], [10.056, 7.426, 1.358], [7.641, 5.688, 2.893], [4.783, 4.826, 0.04], [1.323, 9.342, 7.777], [3.972, 6.36, 2.4], [7.251, 7.083, 8.428]], "Sn": [[4.228, 5.419, 9.219], [10.875, 8.646, 9.152], [4.304, 1.25, 5.855], [7.324, 1.805, 5.466], [9.291, 10.731, 3.606], [5.091, 2.126, 2.483], [2.144, 3.34, 4.256], [9.597, 3.81, 3.525], [9.68, 1.672, 8.492], [6.233, 10.086, 2.492], [3.971, 5.303, 6.146], [0.82, 6.583, 0.638], [8.338, 1.69, 0.763], [2.651, 7.029, 3.766], [3.459, 9.052, 0.73], [9.569, 9.518, 0.911], [2.581, 1.112, 10.875], [8.496, 7.204, 6.672], [0.19, 9.207, 5.899], [7.251, 4.87, 1.066], [10.162, 5.041, 9.195], [10.376, 7.331, 3.458], [2.715, 10.607, 3.521], [1.882, 2.914, 7.665]]}}, "structure_relaxed_by_dft": {"cubic_cell_side_angstrom": 10.958, "positions_angstrom": {"Ge": [[2.918, 10.097, 8.051], [7.756, 7.079, 10.109], [1.033, 3.639, 1.073], [10.607, 1.449, 5.769], [6.822, 5.127, 4.339], [4.005, 4.824, 1.627], [5.435, 2.617, 10.05], [5.086, 8.729, 5.355], [7.071, 10.762, 9.334], [5.498, 8.004, 8.231]], "O": [[7.783, 3.553, 4.535], [9.856, 8.566, 7.42], [6.738, 6.752, 0.509], [2.409, 5.231, 4.812], [8.485, 5.414, 10.271], [6.76, 1.127, 1.915], [0.334, 1.048, 7.461], [6.018, 1.236, 6.828], [3.914, 7.335, 5.307], [9.659, 0.54, 1.741], [1.26, 10.572, 4.898], [4.533, 0.213, 2.751], [8.957, 8.363, 10.128], [9.843, 10.751, 5.584], [2.994, 0.734, 7.301], [2.981, 8.733, 2.791], [5.895, 8.624, 3.827], [4.104, 8.977, 7.482], [2.031, 7.916, 10.936], [2.658, 4.928, 7.881], [1.046, 1.98, 0.719], [5.146, 4.77, 4.65], [10.817, 4.703, 0.269], [10.002, 5.501, 4.285], [1.082, 6.456, 2.597], [6.286, 9.25, 9.262], [9.51, 5.761, 7.467], [0.633, 3.623, 2.838], [5.083, 3.661, 8.713], [8.361, 0.158, 8.199], [0.822, 2.861, 5.736], [5.36, 9.332, 0.855], [0.278, 6.676, 9.575], [5.004, 6.205, 7.535], [10.953, 10.01, 10.468], [2.295, 4.867, 0.71], [5.516, 2.108, 4.437], [8.104, 9.39, 2.322], [3.049, 10.325, 9.808], [7.169, 6.083, 5.71], [8.719, 3.467, 1.759], [2.573, 2.433, 9.407], [5.804, 0.998, 9.497], [9.325, 8.159, 5.016], [0.985, 7.684, 4.839], [5.693, 4.064, 2.177], [7.482, 0.163, 4.307], [4.489, 7.373, 9.673], [9.058, 2.205, 6.552], [6.915, 3.11, 10.913], [9.376, 2.441, 10.174], [3.395, 3.151, 6.157], [9.938, 1.833, 4.103], [3.34, 3.382, 2.562], [6.348, 8.49, 6.596], [2.859, 1.493, 4.244], [0.028, 3.427, 8.394], [4.094, 10.23, 5.168], [8.015, 10.816, 10.843], [2.424, 10.684, 1.35], [10.615, 9.341, 2.883], [4.32, 2.061, 0.451], [10.002, 7.392, 1.342], [7.649, 5.695, 2.898], [4.78, 4.798, 0.036], [1.334, 9.275, 7.732], [3.943, 6.375, 2.359], [7.188, 7.046, 8.441]], "Sn": [[4.16, 5.425, 9.215], [10.86, 8.603, 9.117], [4.291, 1.246, 5.826], [7.31, 1.78, 5.46], [9.279, 10.695, 3.582], [5.088, 2.125, 2.473], [2.141, 3.34, 4.242], [9.581, 3.779, 3.528], [9.65, 1.646, 8.452], [6.224, 10.055, 2.499], [3.958, 5.302, 6.137], [0.8, 6.541, 0.634], [8.318, 1.701, 0.751], [2.634, 7.015, 3.76], [3.488, 8.96, 0.696], [9.545, 9.506, 0.886], [2.593, 1.077, 10.835], [8.411, 7.214, 6.658], [0.172, 9.172, 5.884], [7.251, 4.867, 1.073], [10.105, 5.006, 9.164], [10.32, 7.295, 3.442], [2.688, 10.574, 3.485], [1.886, 2.898, 7.643]]}}, "run_times": ["melt and quench on the learned potential PET-MAD-S 1.6 (with VASP's single points, to correct its pressure), 6 runs (99 to 102 atoms): 2,463 to 5,208 s each on 16 vCPUs (AMD EPYC, Intel Xeon).", "r²SCAN+rVV10 relaxation in VASP, 6 runs (99 to 102 atoms): 837 to 1,554 s each on 16 vCPUs (AMD EPYC, Intel Xeon).", "r²SCAN response to a field in VASP, 4 runs (99 to 102 atoms): 1,454 to 5,317 s each on 16 vCPUs (AMD EPYC, Intel Xeon).", "r²SCAN+rVV10 force constants in VASP, 4 runs (99 to 102 atoms): 1,544 to 1,949 s each on 16 vCPUs (AMD EPYC).", "r²SCAN+rVV10 elastic constants in VASP, 4 runs (99 to 102 atoms): 2,358 to 2,833 s each on 16 vCPUs (AMD EPYC, Intel Xeon).", "HSE06 levels in VASP, 4 runs (99 to 102 atoms): 282 to 368 s each on 16 vCPUs (AMD EPYC, Intel Xeon).", "r²SCAN optical spectrum in VASP, 4 runs (99 to 102 atoms): 1,423 to 2,275 s each on 16 vCPUs (AMD EPYC, Intel Xeon).", "r²SCAN response to a field in VASP (again, by damped steps, as the Born charges had missed their sum rule) (102 atoms): 8,414 s on 16 vCPUs (AMD EPYC).", "r²SCAN+rVV10 elastic constants in VASP, with no result, 2 runs: 2,464 to 2,491 s each on 16 vCPUs (AMD EPYC)."]}